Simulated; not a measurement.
{"formula": "Sr2Sc2O5", "space_group": "P4/mmm", "property": "phonon spectrum", "method": {"name": "harmonic phonons by finite displacements in r²SCAN", "program": "Our DFT code for the forces and phonopy 4.13 for the interpolation, with our own scripts for the force constants and sums", "known_error": "In our tests of r²SCAN, 11 of 136 crystals with a measured structure had an imaginary mode, and in 7 crystals whose lowest mode was at 20i to 73i cm⁻¹, VASP's lay within 9 cm⁻¹ of it."}, "notes": ["The force constants are from frozen waves at 12 distinct wavevectors, on a superlattice that is at least 15 Å across.", "The LO–TO splitting is from Born charges and ε∞ found by perturbation theory in our DFT code with r²SCAN.", "The optical frequencies at Γ are without the shift of the longitudinal modes.", "The zone's boundary is listed only where a wave doubles the cell.", "The dispersion's lines are in the reciprocal axes of the conventional cell, and run from Γ up to the wave that doubles the primitive cell. A point with * is interpolated, which is least sure for the lowest branches, and can make a real mode imaginary. At ζ = 0 the longitudinal modes have their shift for that direction.", "A negative frequency is an imaginary one.", "The remaining notes are on the crystal's structure and ground state.", "The gap in r²SCAN is typically 20 to 30% too narrow, by our tests."], "caution": "Some of these results are doubtful; see the notes after them.", "values": {"has_imaginary_modes": true, "most_imaginary_frequency_cm-1": -125, "most_imaginary_at": "R", "highest_frequency_cm-1": 844, "optical_frequencies_at_gamma_cm-1": [-30, 50, 50, 83, 149, 149, 163, 163, 195, 222, 222, 226, 282, 304, 304, 305, 305, 323, 492, 511, 511, 516, 516, 777], "highest_longitudinal_frequency_at_gamma_cm-1": 843, "frequencies_at_zone_boundary_cm-1": {"R": [-125, -50, 65, 72, 121, 135, 138, 144, 184, 200, 216, 250, 279, 282, 300, 300, 320, 330, 332, 402, 449, 479, 490, 498, 591, 652, 786], "A": [-122, -122, 30, 53, 53, 118, 137, 146, 151, 151, 244, 244, 245, 287, 287, 378, 394, 394, 401, 401, 432, 462, 467, 472, 634, 709, 784], "X": [-70, 64, 98, 99, 101, 122, 138, 150, 170, 182, 209, 235, 253, 274, 280, 300, 320, 331, 355, 424, 435, 490, 494, 498, 586, 667, 773], "M": [-47, -47, -18, 60, 60, 113, 140, 150, 151, 151, 185, 185, 215, 318, 318, 373, 373, 399, 414, 414, 426, 465, 467, 474, 630, 717, 778], "Z": [40, 40, 74, 74, 96, 96, 98, 114, 131, 174, 194, 194, 216, 218, 218, 297, 298, 298, 309, 309, 429, 495, 512, 512, 516, 516, 844]}, "dispersion_cm-1": {"(ζ, 0, 0)": {"ζ = 0": [-30, 0, 0, 0, 50, 83, 92, 149, 149, 163, 173, 195, 222, 226, 226, 282, 304, 305, 305, 323, 408, 492, 511, 511, 517, 703, 777], "ζ = 1/4": [-56, 55, 63, 84, 97, 108, 118, 157, 160, 165, 184, 232, 239, 242, 265, 301, 309, 312, 315, 374, 435, 476, 502, 508, 559, 690, 778], "ζ = 1/2": [-70, 64, 98, 99, 101, 122, 138, 150, 170, 182, 209, 235, 253, 274, 280, 300, 320, 331, 355, 424, 435, 490, 494, 498, 586, 667, 773]}, "(ζ, ζ, 0)": {"ζ = 0": [-30, 0, 0, 0, 50, 83, 92, 149, 149, 163, 173, 195, 222, 226, 226, 282, 304, 305, 305, 323, 408, 492, 511, 511, 517, 703, 777], "ζ = 5/24*": [-53, 14, 57, 83, 91, 123, 136, 140, 154, 155, 196, 226, 255, 271, 276, 296, 308, 315, 335, 386, 435, 472, 493, 499, 579, 706, 779], "ζ = 1/4": [-52, -9, 50, 89, 98, 131, 136, 138, 152, 153, 198, 221, 264, 287, 289, 301, 319, 322, 350, 399, 435, 470, 487, 494, 595, 708, 780], "ζ = 1/2": [-47, -47, -18, 60, 60, 113, 140, 150, 151, 151, 185, 185, 215, 318, 318, 373, 373, 399, 414, 414, 426, 465, 467, 474, 630, 717, 778]}, "(0, 0, ζ)": {"ζ = 0": [0, 0, 0, 50, 50, 83, 127, 149, 149, 163, 163, 213, 222, 222, 226, 282, 304, 304, 305, 305, 438, 492, 511, 511, 517, 517, 843], "ζ = 1/4*": [31, 31, 55, 55, 63, 99, 123, 123, 128, 183, 183, 196, 221, 221, 221, 290, 300, 300, 308, 308, 434, 493, 511, 511, 516, 516, 844], "ζ = 1/2": [40, 40, 74, 74, 96, 96, 98, 114, 131, 174, 194, 194, 216, 218, 218, 297, 298, 298, 309, 309, 429, 495, 512, 512, 516, 516, 844]}}, "density_of_states": {"bin_width_cm-1": 50, "percent_of_modes": [2, 9, 12, 9, 9, 9, 10, 5, 6, 9, 2, 2, 2, 2, 1, 3, 1], "percent_imaginary": 6.8}, "mean_frequency_cm-1": null, "zero_point_energy_meV_per_atom": null, "vibrational_entropy_J_per_K_mol_atoms": null, "isochoric_heat_capacity_J_per_K_mol_atoms": null}, "structure": {"cell": {"a": 4.071, "c": 7.832}, "sites": [["Sr", "1a", 0, 0, 0], ["Sr", "1b", 0, 0, 0.5], ["Sc", "2h", 0.5, 0.5, 0.2496], ["O", "1c", 0.5, 0.5, 0], ["O", "4i", 0, 0.5, 0.2913]], "relaxed_in": "r²SCAN", "starting_structure": "a calculated one from the Alexandria database"}, "ground_state": {"method": "r²SCAN", "program": "our DFT code", "energy_above_hull_meV_per_atom": 89, "magnetic_order": "none"}, "notes_on_the_results": {"notes": ["There are imaginary modes at 11 of the 12 wavevectors that were calculated. The lowest calculated mode is 125i cm⁻¹ at R. It has 95% of its kinetic energy on O. O moves furthest. So the crystal would distort at 0 K, unless zero-point motion prevents it. Heat can make such a structure stable, which harmonic phonons can't show.", "The sums over the modes don't count as values, since they need every mode to be real. With every imaginary mode, which is 6.8% of all, taken as a real one of the same size, the sums over the zone give a mean frequency of 295 cm⁻¹, a zero-point energy of 54.9 meV per atom, and at 298 K an entropy of 25.6 and a heat capacity of 20.4 J/(K·mol of atoms). The lowest gap in the spectrum runs from 717 to 773 cm⁻¹."]}, "run_times": {"this_property": ["Our DFT code, r²SCAN single point, 31 runs: from 11 s (9 atoms, 128 k-points) to 34 s (18 atoms, 64 k-points) on 4 vCPUs (AMD EPYC), summing to 14 min.", "Our DFT code, r²SCAN single point, 26 runs (36 atoms, 32 k-points): 18 to 39 s each on 16 vCPUs (AMD EPYC), summing to 9.7 min.", "Our DFT code, r²SCAN DFPT permittivity and Born charges with their ground state (9 atoms, 128 k-points, further k-points of its own for the field's response): 11 s on 16 vCPUs (AMD EPYC).", "phonopy, phonon spectrum and thermal properties from given force constants (9 atoms): 2 s on 4 vCPUs (AMD EPYC).", "phonopy, phonon density of states from given force constants (9 atoms): 2 s on 4 vCPUs (AMD EPYC).", "phonopy, phonon dispersion from given force constants (9 atoms): 2 s on 4 vCPUs (AMD EPYC).", "Together these used 3.5 vCPU-hours."]}}